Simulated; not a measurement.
{"material": "amorphous Ga₀.₈Si₀.₂O₀.₉₇N₀.₄₂ on 4H-SiC", "family": "amorphous insulators on GaN and silicon carbide", "design": {"channel": "4H-SiC", "host": "Ga", "guest": "Si", "share": 0.2, "nitrogen": 0.3}, "what": "one periodic stack of amorphous Ga₀.₈Si₀.₂O₀.₉₇N₀.₄₂ and 4H-SiC(0001), with two interfaces", "formula": "Ga40C120H24N24O56Si130", "method": "Quenched from the melt with the learned potential PET-MAD, and partly relaxed in r²SCAN with the channel's inner planes held. The barriers use this stack's line-up, HSE06 edges for the channel, and dielectric-dependent PBE0 edges for the vibrating glass. The channel is two mirrored halves, whose backs are capped with hydrogen and face each other across a gap.", "check_against_measurements": {"summary": "Barriers for holes were compared with 18 photoemission values from three groups, mostly of simple oxides on GaN. A change of insulator within one group's values was 0.63 eV off, against 1.03 eV for predicting no change, but among the metal oxides alone it was hardly better than predicting no change. Barriers for electrons failed the same check (1.6 eV off, no better than no change), and oxynitrides, the interface's own dipole and the other properties are unchecked.", "properties": {"barrier for holes": {"bar": "missed, with an error in a change of 0.63 eV, where 0.5 was allowed and predicting no change gives 1.03", "least_change_taken_as_resolved": "0.65 eV"}}, "failed": {"barrier for electrons": "an error in a change of 1.63 eV, against a bar of 0.50 and 1.60 for predicting no change"}}, "known_limit": "Against 12 measured cases on GaN and SiC, ten of this method's conduction edges were within about 0.8 eV, as often high as low. MgO's was about 3 eV too low, and that of an oxide of Al and Ti 1.5 eV too high. So a change in the barrier for electrons between insulators was no better than predicting none.", "caveats": ["By our own rule, a cell is partly crystallised if its cations' strongest Bragg peak is over half a perfect crystal's. Glassy ones have 0.15 to 0.4 of it, and some lie between.", "The hybrid's gaps of these glasses can miss those of real films by about 2 eV either way. Silica's is 9.9 eV against a measured 8.9 (Afanas'ev and Stesmans, 2000), and MgO's barriers on GaN are 2.3 eV for holes and 0.1 for electrons, against a measured 1.2 and 2.8 (Supardan and colleagues, 2019)."], "quench_ps": 14.1, "partly_crystallised": false, "strongest_bragg_peak_of_the_cations": 0.277, "barriers_ev": {"electrons": -0.36, "holes": 1.223}, "r2scan_gap_at_one_k_point_ev": 2.141, "largest_force_left_ev_angstrom": 0.056, "structure_from_learned_potential": {"lattice_angstrom": [[9.228, 5.328, 0.0], [-9.228, 5.328, 0.0], [0.0, 0.0, 45.357]], "sites_fractional": [["Si", 0.0004, 0.4993, 0.6036], ["Si", 0.1658, 0.8308, 0.6031], ["Si", 0.0079, 0.0027, 0.6033], ["Si", 0.1698, 0.332, 0.6033], ["Si", 0.3327, 0.6638, 0.603], ["Si", 0.3354, 0.1661, 0.603], ["Si", 0.5023, 0.5026, 0.6048], ["Si", 0.6713, 0.839, 0.6053], ["Si", 0.4986, 0.9987, 0.6018], ["Si", 0.6712, 0.3329, 0.6085], ["Si", 0.8314, 0.6683, 0.6055], ["Si", 0.837, 0.1656, 0.6042], ["C", 0.1666, 0.6648, 0.5898], ["C", 0.3326, 0.9986, 0.589], ["C", 0.1689, 0.167, 0.5888], ["C", 0.335, 0.499, 0.5899], ["C", 0.5016, 0.8319, 0.5901], ["C", 0.5057, 0.3355, 0.5921], ["C", 0.6663, 0.669, 0.5909], ["C", 0.8387, 0.0011, 0.591], ["C", 0.6698, 0.1671, 0.5914], ["C", 0.833, 0.4997, 0.5917], ["C", 0.0001, 0.8329, 0.5904], ["C", 0.0009, 0.3324, 0.5906], ["Si", 0.1665, 0.6664, 0.5483], ["Si", 0.3329, 0.9998, 0.548], ["Si", 0.1668, 0.1666, 0.548], ["Si", 0.3339, 0.4997, 0.5485], ["Si", 0.5003, 0.8327, 0.5485], ["Si", 0.502, 0.3343, 0.5496], ["Si", 0.6663, 0.6671, 0.5491], ["Si", 0.8341, 1.0, 0.5487], ["Si", 0.6676, 0.1676, 0.5491], ["Si", 0.8325, 0.4996, 0.5495], ["Si", 0.9998, 0.8332, 0.5487], ["Si", 0.9998, 0.3331, 0.5486], ["C", 0.1667, 0.5, 0.5349], ["C", 0.3333, 0.8333, 0.5349], ["C", 0.1667, 1.0, 0.5349], ["C", 0.3333, 0.3333, 0.5349], ["C", 0.5, 0.6667, 0.5349], ["C", 0.5, 0.1667, 0.5349], ["C", 0.6667, 0.5, 0.5349], ["C", 0.8333, 0.8333, 0.5349], ["C", 0.6667, 1.0, 0.5349], ["C", 0.8333, 0.3333, 0.5349], ["C", 0.0, 0.6667, 0.5349], ["C", 0.0, 0.1667, 0.5349], ["Si", 0.1667, 0.5, 0.4932], ["Si", 0.3333, 0.8333, 0.4932], ["Si", 0.1667, 1.0, 0.4932], ["Si", 0.3333, 0.3333, 0.4932], ["Si", 0.5, 0.6667, 0.4932], ["Si", 0.5, 0.1667, 0.4932], ["Si", 0.6667, 0.5, 0.4932], ["Si", 0.8333, 0.8333, 0.4932], ["Si", 0.6667, 1.0, 0.4932], ["Si", 0.8333, 0.3333, 0.4932], ["Si", 0.0, 0.6667, 0.4932], ["Si", 0.0, 0.1667, 0.4932], ["C", 0.1667, 0.6667, 0.4793], ["C", 0.3333, 0.0, 0.4793], ["C", 0.1667, 0.1667, 0.4793], ["C", 0.3333, 0.5, 0.4793], ["C", 0.5, 0.8333, 0.4793], ["C", 0.5, 0.3333, 0.4793], ["C", 0.6667, 0.6667, 0.4793], ["C", 0.8333, 0.0, 0.4793], ["C", 0.6667, 0.1667, 0.4793], ["C", 0.8333, 0.5, 0.4793], ["C", 0.0, 0.8333, 0.4793], ["C", 0.0, 0.3333, 0.4793], ["Si", 0.1667, 0.6667, 0.4376], ["Si", 0.3333, 0.0, 0.4376], ["Si", 0.1667, 0.1667, 0.4376], ["Si", 0.3333, 0.5, 0.4376], ["Si", 0.5, 0.8333, 0.4376], ["Si", 0.5, 0.3333, 0.4376], ["Si", 0.6667, 0.6667, 0.4376], ["Si", 0.8333, 0.0, 0.4376], ["Si", 0.6667, 0.1667, 0.4376], ["Si", 0.8333, 0.5, 0.4376], ["Si", 0.0, 0.8333, 0.4376], ["Si", 0.0, 0.3333, 0.4376], ["C", 1.0, 0.5, 0.4239], ["C", 0.1667, 0.8333, 0.4239], ["C", 0.0, 0.0, 0.4239], ["C", 0.1667, 0.3333, 0.4239], ["C", 0.3333, 0.6667, 0.4239], ["C", 0.3333, 0.1667, 0.4239], ["C", 0.5, 0.5, 0.4239], ["C", 0.6667, 0.8333, 0.4239], ["C", 0.5, 1.0, 0.4239], ["C", 0.6667, 0.3333, 0.4239], ["C", 0.8333, 0.6667, 0.4239], ["C", 0.8333, 0.1667, 0.4239], ["Si", 1.0, 0.5, 0.3821], ["Si", 0.1667, 0.8333, 0.3821], ["Si", 0.0, 0.0, 0.3821], ["Si", 0.1667, 0.3333, 0.3821], ["Si", 0.3333, 0.6667, 0.3821], ["Si", 0.3333, 0.1667, 0.3821], ["Si", 0.5, 0.5, 0.3821], ["Si", 0.6667, 0.8333, 0.3821], ["Si", 0.5, 1.0, 0.3821], ["Si", 0.6667, 0.3333, 0.3821], ["Si", 0.8333, 0.6667, 0.3821], ["Si", 0.8333, 0.1667, 0.3821], ["C", 0.1667, 0.6667, 0.3682], ["C", 0.3333, 0.0, 0.3682], ["C", 0.1667, 0.1667, 0.3682], ["C", 0.3333, 0.5, 0.3682], ["C", 0.5, 0.8333, 0.3682], ["C", 0.5, 0.3333, 0.3682], ["C", 0.6667, 0.6667, 0.3682], ["C", 0.8333, 0.0, 0.3682], ["C", 0.6667, 0.1667, 0.3682], ["C", 0.8333, 0.5, 0.3682], ["C", 0.0, 0.8333, 0.3682], ["C", 0.0, 0.3333, 0.3682], ["H", 0.1667, 0.6667, 0.3446], ["H", 0.3333, 0.0, 0.3446], ["H", 0.1667, 0.1667, 0.3446], ["H", 0.3333, 0.5, 0.3446], ["H", 0.5, 0.8333, 0.3446], ["H", 0.5, 0.3333, 0.3446], ["H", 0.6667, 0.6667, 0.3446], ["H", 0.8333, 0.0, 0.3446], ["H", 0.6667, 0.1667, 0.3446], ["H", 0.8333, 0.5, 0.3446], ["H", 0.0, 0.8333, 0.3446], ["H", 0.0, 0.3333, 0.3446], ["Si", 0.0017, 0.4983, 0.9981], ["Si", 0.164, 0.8376, 0.9982], ["Si", 0.998, 0.0066, 0.0002], ["Si", 0.1718, 0.3426, 0.0013], ["Si", 0.3338, 0.6718, 0.0009], ["Si", 0.3351, 0.1728, 0.9992], ["Si", 0.502, 0.5057, 0.0001], ["Si", 0.6603, 0.8349, 0.9996], ["Si", 0.4964, 0.0017, 0.9999], ["Si", 0.6648, 0.3345, 0.9993], ["Si", 0.8299, 0.6697, 0.9996], ["Si", 0.829, 0.1645, 0.0004], ["C", 0.1638, 0.6685, 0.0126], ["C", 0.331, 0.0024, 0.0133], ["C", 0.1667, 0.1712, 0.0132], ["C", 0.3364, 0.5067, 0.0148], ["C", 0.4983, 0.8378, 0.0148], ["C", 0.5014, 0.3379, 0.014], ["C", 0.6661, 0.6716, 0.0139], ["C", 0.8301, 0.9994, 0.014], ["C", 0.6643, 0.1686, 0.0135], ["C", 0.8343, 0.5016, 0.0118], ["C", 0.9984, 0.8378, 0.0131], ["C", 0.9987, 0.3333, 0.0138], ["Si", 0.1658, 0.667, 0.0549], ["Si", 0.3329, 0.0002, 0.0551], ["Si", 0.1667, 0.1672, 0.0553], ["Si", 0.3342, 0.5014, 0.0559], ["Si", 0.4997, 0.8342, 0.0558], ["Si", 0.5004, 0.3339, 0.0554], ["Si", 0.6665, 0.6677, 0.0554], ["Si", 0.8326, 0.9994, 0.0556], ["Si", 0.6659, 0.1669, 0.0554], ["Si", 0.8336, 0.5, 0.0547], ["Si", 0.9999, 0.8344, 0.0551], ["Si", 0.9997, 0.3335, 0.0554], ["C", 0.1667, 0.5, 0.0693], ["C", 0.3333, 0.8333, 0.0693], ["C", 0.1667, 1.0, 0.0693], ["C", 0.3333, 0.3333, 0.0693], ["C", 0.5, 0.6667, 0.0693], ["C", 0.5, 0.1667, 0.0693], ["C", 0.6667, 0.5, 0.0693], ["C", 0.8333, 0.8333, 0.0693], ["C", 0.6667, 1.0, 0.0693], ["C", 0.8333, 0.3333, 0.0693], ["C", 0.0, 0.6667, 0.0693], ["C", 0.0, 0.1667, 0.0693], ["Si", 0.1667, 0.5, 0.111], ["Si", 0.3333, 0.8333, 0.111], ["Si", 0.1667, 1.0, 0.111], ["Si", 0.3333, 0.3333, 0.111], ["Si", 0.5, 0.6667, 0.111], ["Si", 0.5, 0.1667, 0.111], ["Si", 0.6667, 0.5, 0.111], ["Si", 0.8333, 0.8333, 0.111], ["Si", 0.6667, 1.0, 0.111], ["Si", 0.8333, 0.3333, 0.111], ["Si", 0.0, 0.6667, 0.111], ["Si", 0.0, 0.1667, 0.111], ["C", 0.1667, 0.6667, 0.1249], ["C", 0.3333, 0.0, 0.1249], ["C", 0.1667, 0.1667, 0.1249], ["C", 0.3333, 0.5, 0.1249], ["C", 0.5, 0.8333, 0.1249], ["C", 0.5, 0.3333, 0.1249], ["C", 0.6667, 0.6667, 0.1249], ["C", 0.8333, 0.0, 0.1249], ["C", 0.6667, 0.1667, 0.1249], ["C", 0.8333, 0.5, 0.1249], ["C", 0.0, 0.8333, 0.1249], ["C", 0.0, 0.3333, 0.1249], ["Si", 0.1667, 0.6667, 0.1665], ["Si", 0.3333, 0.0, 0.1665], ["Si", 0.1667, 0.1667, 0.1665], ["Si", 0.3333, 0.5, 0.1665], ["Si", 0.5, 0.8333, 0.1665], ["Si", 0.5, 0.3333, 0.1665], ["Si", 0.6667, 0.6667, 0.1665], ["Si", 0.8333, 0.0, 0.1665], ["Si", 0.6667, 0.1667, 0.1665], ["Si", 0.8333, 0.5, 0.1665], ["Si", 0.0, 0.8333, 0.1665], ["Si", 0.0, 0.3333, 0.1665], ["C", 1.0, 0.5, 0.1803], ["C", 0.1667, 0.8333, 0.1803], ["C", 0.0, 0.0, 0.1803], ["C", 0.1667, 0.3333, 0.1803], ["C", 0.3333, 0.6667, 0.1803], ["C", 0.3333, 0.1667, 0.1803], ["C", 0.5, 0.5, 0.1803], ["C", 0.6667, 0.8333, 0.1803], ["C", 0.5, 1.0, 0.1803], ["C", 0.6667, 0.3333, 0.1803], ["C", 0.8333, 0.6667, 0.1803], ["C", 0.8333, 0.1667, 0.1803], ["Si", 1.0, 0.5, 0.222], ["Si", 0.1667, 0.8333, 0.222], ["Si", 0.0, 0.0, 0.222], ["Si", 0.1667, 0.3333, 0.222], ["Si", 0.3333, 0.6667, 0.222], ["Si", 0.3333, 0.1667, 0.222], ["Si", 0.5, 0.5, 0.222], ["Si", 0.6667, 0.8333, 0.222], ["Si", 0.5, 1.0, 0.222], ["Si", 0.6667, 0.3333, 0.222], ["Si", 0.8333, 0.6667, 0.222], ["Si", 0.8333, 0.1667, 0.222], ["C", 0.1667, 0.6667, 0.236], ["C", 0.3333, 0.0, 0.236], ["C", 0.1667, 0.1667, 0.236], ["C", 0.3333, 0.5, 0.236], ["C", 0.5, 0.8333, 0.236], ["C", 0.5, 0.3333, 0.236], ["C", 0.6667, 0.6667, 0.236], ["C", 0.8333, 0.0, 0.236], ["C", 0.6667, 0.1667, 0.236], ["C", 0.8333, 0.5, 0.236], ["C", 0.0, 0.8333, 0.236], ["C", 0.0, 0.3333, 0.236], ["H", 0.1667, 0.6667, 0.2595], ["H", 0.3333, 0.0, 0.2595], ["H", 0.1667, 0.1667, 0.2595], ["H", 0.3333, 0.5, 0.2595], ["H", 0.5, 0.8333, 0.2595], ["H", 0.5, 0.3333, 0.2595], ["H", 0.6667, 0.6667, 0.2595], ["H", 0.8333, 0.0, 0.2595], ["H", 0.6667, 0.1667, 0.2595], ["H", 0.8333, 0.5, 0.2595], ["H", 0.0, 0.8333, 0.2595], ["H", 0.0, 0.3333, 0.2595], ["O", 0.221, 0.2066, 0.69], ["Ga", 0.1482, 0.3645, 0.7846], ["O", 0.6664, 0.0462, 0.6845], ["N", 0.1332, 0.5214, 0.7985], ["Ga", 0.2944, 0.7004, 0.8907], ["N", 0.6423, 0.323, 0.7512], ["O", 0.5031, 0.5287, 0.7537], ["O", 0.8289, 0.8532, 0.8125], ["O", 0.033, 0.0203, 0.6413], ["O", 0.6204, 0.4584, 0.8151], ["O", 0.8901, 0.6607, 0.8575], ["Ga", 0.0346, 0.5975, 0.7788], ["O", 0.0171, 0.482, 0.9616], ["Ga", 0.5757, 0.9685, 0.8856], ["Ga", 0.1036, 0.9583, 0.7572], ["O", 0.9903, 0.2061, 0.8043], ["Ga", 0.64, 0.4913, 0.739], ["Ga", 0.8859, 0.3433, 0.6657], ["N", 0.7574, 0.3214, 0.8382], ["O", 0.2821, 0.0665, 0.903], ["O", 0.4803, 0.9944, 0.7471], ["Ga", 0.8106, 0.5235, 0.8276], ["Ga", 0.492, 0.8288, 0.6576], ["Ga", 0.3292, 0.9961, 0.6584], ["O", 0.9545, 0.7828, 0.9067], ["O", 0.7165, 0.9662, 0.8586], ["Si", 0.1871, 0.1767, 0.6542], ["N", 0.7139, 0.0236, 0.7995], ["Si", 0.2982, 0.1221, 0.7056], ["O", 0.8493, 0.1646, 0.6419], ["O", 0.6328, 0.8412, 0.7411], ["O", 0.0871, 0.6122, 0.6957], ["O", 0.764, 0.3346, 0.6992], ["N", 0.3445, 0.1822, 0.9619], ["Ga", 0.4957, 0.3519, 0.9462], ["Ga", 0.9825, 0.8206, 0.9462], ["N", 0.3211, 0.1535, 0.6401], ["O", 0.4271, 0.8966, 0.8576], ["N", 0.3282, 0.6575, 0.6416], ["Si", 0.6202, 0.3173, 0.6801], ["O", 0.9389, 0.6628, 0.803], ["Ga", 0.5107, 0.0151, 0.7056], ["O", 0.6316, 0.8338, 0.9634], ["N", 0.6919, 0.329, 0.6462], ["N", 0.4954, 0.6709, 0.8164], ["O", 0.9257, 0.7764, 0.6979], ["Ga", 0.6569, 0.9991, 0.7609], ["O", 0.6097, 0.4557, 0.6932], ["O", 0.6553, 0.3213, 0.9621], ["O", 0.2455, 0.5693, 0.8594], ["Ga", 0.3218, 0.0139, 0.9458], ["O", 0.3462, 0.6883, 0.9647], ["O", 0.1893, 0.3722, 0.9658], ["Ga", 0.6514, 0.849, 0.8233], ["Ga", 0.1376, 0.4882, 0.7198], ["N", 0.4234, 0.1252, 0.8037], ["Ga", 0.9811, 0.67, 0.7233], ["N", 0.3029, 0.3467, 0.7995], ["Si", 0.3519, 0.2369, 0.888], ["O", 0.8943, 0.4831, 0.8978], ["N", 0.8301, 0.6876, 0.6423], ["O", 0.1821, 0.511, 0.9131], ["O", 0.1023, 0.0127, 0.7973], ["Ga", 0.9997, 0.8289, 0.6612], ["N", 0.469, 0.1621, 0.693], ["N", 0.182, 0.3216, 0.6408], ["O", 0.2257, 0.2757, 0.8844], ["Ga", 0.9711, 0.1682, 0.7218], ["O", 0.0034, 0.3211, 0.6936], ["O", 0.8271, 0.6772, 0.9639], ["Si", 0.7939, 0.3312, 0.7364], ["Ga", 0.4728, 0.6503, 0.7271], ["Ga", 0.5587, 0.2713, 0.8296], ["Ga", 0.2712, 0.1748, 0.8133], ["Ga", 0.3064, 0.6358, 0.819], ["O", 0.4796, 0.9855, 0.6378], ["N", 0.4899, 0.99, 0.9598], ["N", 0.9499, 0.4874, 0.7432], ["O", 0.383, 0.8464, 0.687], ["O", 0.7939, 0.1755, 0.7405], ["N", 0.661, 0.1551, 0.9021], ["Si", 0.9601, 0.6485, 0.889], ["Ga", 0.4862, 0.5128, 0.7982], ["O", 0.5105, 0.5083, 0.9644], ["O", 0.9516, 0.2502, 0.8661], ["N", 0.8141, 0.1451, 0.9632], ["N", 0.1239, 0.7931, 0.7529], ["O", 0.1137, 0.3279, 0.7439], ["Si", 0.1025, 0.4164, 0.9426], ["Ga", 0.9084, 0.0187, 0.7881], ["O", 0.0153, 0.2585, 0.9254], ["O", 0.8053, 0.6636, 0.7427], ["O", 0.0123, 0.497, 0.6402], ["O", 0.8513, 0.9926, 0.9138], ["Ga", 0.9886, 0.8423, 0.826], ["N", 0.9494, 0.9975, 0.7465], ["Ga", 0.6676, 0.1637, 0.9432], ["O", 0.5021, 0.5186, 0.6418], ["Ga", 0.1479, 0.39, 0.8786], ["O", 0.8905, 0.0202, 0.6896], ["O", 0.3229, 0.5237, 0.6989], ["O", 0.3447, 0.8169, 0.7984], ["Ga", 0.3044, 0.8055, 0.7586], ["O", 0.3952, 0.2179, 0.8539], ["O", 0.1763, 0.898, 0.8405], ["Ga", 0.6732, 0.6219, 0.6678], ["Ga", 0.1389, 0.9247, 0.88], ["Si", 0.9135, 0.0994, 0.9414], ["O", 0.6303, 0.7139, 0.6971], ["Si", 0.778, 0.0187, 0.6656], ["Ga", 0.8305, 0.2009, 0.8217], ["O", 0.9839, 0.0126, 0.9621], ["N", 0.6753, 0.8704, 0.6431], ["O", 0.3086, 0.6535, 0.742], ["O", 0.203, 0.9618, 0.6919], ["Ga", 0.3573, 0.9465, 0.8259], ["Ga", 0.1716, 0.6704, 0.6604], ["Ga", 0.472, 0.1645, 0.7636], ["Si", 0.4853, 0.8247, 0.9481], ["N", 0.1603, 0.8245, 0.6415], ["Ga", 0.3226, 0.4894, 0.6602], ["O", 0.4926, 0.3479, 0.9062], ["Ga", 0.9003, 0.046, 0.8756], ["Ga", 0.8021, 0.3033, 0.8805], ["N", 0.4647, 0.8128, 0.9114], ["Ga", 0.8008, 0.8261, 0.7236], ["O", 0.2956, 0.1222, 0.742], ["O", 0.1402, 0.7398, 0.8884], ["O", 0.0181, 0.9833, 0.8605], ["N", 0.1583, 0.8506, 0.9602]]}, "structure_after_r2scan": {"lattice_angstrom": [[9.228, 5.328, 0.0], [-9.228, 5.328, 0.0], [0.0, 0.0, 45.357]], "sites_fractional": [["Si", 0.0002, 0.4981, 0.6039], ["Si", 0.1651, 0.8296, 0.6034], ["Si", 0.0073, 0.002, 0.6034], ["Si", 0.1697, 0.3312, 0.6035], ["Si", 0.3325, 0.6633, 0.6032], ["Si", 0.3354, 0.1655, 0.6033], ["Si", 0.5023, 0.5023, 0.6048], ["Si", 0.6708, 0.8383, 0.6054], ["Si", 0.4981, 0.9978, 0.6023], ["Si", 0.6713, 0.332, 0.6086], ["Si", 0.8312, 0.6676, 0.6057], ["Si", 0.8363, 0.1645, 0.6043], ["C", 0.1664, 0.6641, 0.5899], ["C", 0.3326, 0.9981, 0.5892], ["C", 0.1689, 0.1664, 0.589], ["C", 0.3349, 0.4987, 0.59], ["C", 0.5012, 0.8316, 0.5902], ["C", 0.5051, 0.335, 0.5923], ["C", 0.6663, 0.6685, 0.5909], ["C", 0.8386, 0.0005, 0.591], ["C", 0.6692, 0.1659, 0.5916], ["C", 0.8334, 0.4993, 0.5918], ["C", 0.0001, 0.8326, 0.5905], ["C", 0.0007, 0.3316, 0.5908], ["Si", 0.1664, 0.6662, 0.5484], ["Si", 0.3328, 0.9995, 0.5482], ["Si", 0.1668, 0.1665, 0.5481], ["Si", 0.3338, 0.4997, 0.5485], ["Si", 0.5002, 0.8324, 0.5486], ["Si", 0.5019, 0.3341, 0.5496], ["Si", 0.6663, 0.6669, 0.5492], ["Si", 0.8342, 0.9998, 0.5488], ["Si", 0.6674, 0.1673, 0.5492], ["Si", 0.8326, 0.4995, 0.5496], ["Si", 0.9998, 0.8331, 0.5488], ["Si", 0.9998, 0.3328, 0.5488], ["C", 0.1667, 0.5, 0.5349], ["C", 0.3333, 0.8333, 0.5349], ["C", 0.1667, 1.0, 0.5349], ["C", 0.3333, 0.3333, 0.5349], ["C", 0.5, 0.6667, 0.5349], ["C", 0.5, 0.1667, 0.5349], ["C", 0.6667, 0.5, 0.5349], ["C", 0.8333, 0.8333, 0.5349], ["C", 0.6667, 1.0, 0.5349], ["C", 0.8333, 0.3333, 0.5349], ["C", 0.0, 0.6667, 0.5349], ["C", 0.0, 0.1667, 0.5349], ["Si", 0.1667, 0.5, 0.4932], ["Si", 0.3333, 0.8333, 0.4932], ["Si", 0.1667, 1.0, 0.4932], ["Si", 0.3333, 0.3333, 0.4932], ["Si", 0.5, 0.6667, 0.4932], ["Si", 0.5, 0.1667, 0.4932], ["Si", 0.6667, 0.5, 0.4932], ["Si", 0.8333, 0.8333, 0.4932], ["Si", 0.6667, 1.0, 0.4932], ["Si", 0.8333, 0.3333, 0.4932], ["Si", 0.0, 0.6667, 0.4932], ["Si", 0.0, 0.1667, 0.4932], ["C", 0.1667, 0.6667, 0.4793], ["C", 0.3333, 0.0, 0.4793], ["C", 0.1667, 0.1667, 0.4793], ["C", 0.3333, 0.5, 0.4793], ["C", 0.5, 0.8333, 0.4793], ["C", 0.5, 0.3333, 0.4793], ["C", 0.6667, 0.6667, 0.4793], ["C", 0.8333, 0.0, 0.4793], ["C", 0.6667, 0.1667, 0.4793], ["C", 0.8333, 0.5, 0.4793], ["C", 0.0, 0.8333, 0.4793], ["C", 0.0, 0.3333, 0.4793], ["Si", 0.1667, 0.6667, 0.4376], ["Si", 0.3333, 0.0, 0.4376], ["Si", 0.1667, 0.1667, 0.4376], ["Si", 0.3333, 0.5, 0.4376], ["Si", 0.5, 0.8333, 0.4376], ["Si", 0.5, 0.3333, 0.4376], ["Si", 0.6667, 0.6667, 0.4376], ["Si", 0.8333, 0.0, 0.4376], ["Si", 0.6667, 0.1667, 0.4376], ["Si", 0.8333, 0.5, 0.4376], ["Si", 0.0, 0.8333, 0.4376], ["Si", 0.0, 0.3333, 0.4376], ["C", 1.0, 0.5, 0.4239], ["C", 0.1667, 0.8333, 0.4239], ["C", 0.0, 0.0, 0.4239], ["C", 0.1667, 0.3333, 0.4239], ["C", 0.3333, 0.6667, 0.4239], ["C", 0.3333, 0.1667, 0.4239], ["C", 0.5, 0.5, 0.4239], ["C", 0.6667, 0.8333, 0.4239], ["C", 0.5, 1.0, 0.4239], ["C", 0.6667, 0.3333, 0.4239], ["C", 0.8333, 0.6667, 0.4239], ["C", 0.8333, 0.1667, 0.4239], ["Si", 1.0, 0.5, 0.3821], ["Si", 0.1667, 0.8333, 0.3821], ["Si", 0.0, 0.0, 0.3821], ["Si", 0.1667, 0.3333, 0.3821], ["Si", 0.3333, 0.6667, 0.3821], ["Si", 0.3333, 0.1667, 0.3821], ["Si", 0.5, 0.5, 0.3821], ["Si", 0.6667, 0.8333, 0.3821], ["Si", 0.5, 1.0, 0.3821], ["Si", 0.6667, 0.3333, 0.3821], ["Si", 0.8333, 0.6667, 0.3821], ["Si", 0.8333, 0.1667, 0.3821], ["C", 0.1667, 0.6667, 0.3682], ["C", 0.3333, 0.0, 0.3682], ["C", 0.1667, 0.1667, 0.3682], ["C", 0.3333, 0.5, 0.3682], ["C", 0.5, 0.8333, 0.3682], ["C", 0.5, 0.3333, 0.3682], ["C", 0.6667, 0.6667, 0.3682], ["C", 0.8333, 0.0, 0.3682], ["C", 0.6667, 0.1667, 0.3682], ["C", 0.8333, 0.5, 0.3682], ["C", 0.0, 0.8333, 0.3682], ["C", 0.0, 0.3333, 0.3682], ["H", 0.1667, 0.6667, 0.3446], ["H", 0.3333, 0.0, 0.3446], ["H", 0.1667, 0.1667, 0.3446], ["H", 0.3333, 0.5, 0.3446], ["H", 0.5, 0.8333, 0.3446], ["H", 0.5, 0.3333, 0.3446], ["H", 0.6667, 0.6667, 0.3446], ["H", 0.8333, 0.0, 0.3446], ["H", 0.6667, 0.1667, 0.3446], ["H", 0.8333, 0.5, 0.3446], ["H", 0.0, 0.8333, 0.3446], ["H", 0.0, 0.3333, 0.3446], ["Si", 0.0013, 0.4958, 0.9984], ["Si", 0.1624, 0.8345, 0.9984], ["Si", 0.9968, 0.0038, 0.0004], ["Si", 0.1703, 0.3391, 0.0015], ["Si", 0.3327, 0.6685, 0.001], ["Si", 0.334, 0.1692, 0.9992], ["Si", 0.5008, 0.5019, 1.0], ["Si", 0.6593, 0.8313, 0.9998], ["Si", 0.4953, 0.9982, 0.9999], ["Si", 0.6644, 0.3317, 0.9993], ["Si", 0.8286, 0.6672, 0.9997], ["Si", 0.8284, 0.1617, 0.0004], ["C", 0.1632, 0.6661, 0.0127], ["C", 0.3302, 0.9994, 0.0134], ["C", 0.1659, 0.1685, 0.0133], ["C", 0.3355, 0.5038, 0.0146], ["C", 0.4974, 0.8348, 0.0149], ["C", 0.5005, 0.3347, 0.014], ["C", 0.6646, 0.6683, 0.014], ["C", 0.8291, 0.9967, 0.0141], ["C", 0.6635, 0.1658, 0.0135], ["C", 0.8337, 0.4993, 0.0117], ["C", 0.9972, 0.8353, 0.0132], ["C", 0.9977, 0.3307, 0.014], ["Si", 0.1657, 0.6665, 0.0549], ["Si", 0.3328, 0.9996, 0.0551], ["Si", 0.1665, 0.1667, 0.0553], ["Si", 0.3342, 0.501, 0.0558], ["Si", 0.4996, 0.8337, 0.0559], ["Si", 0.5003, 0.3335, 0.0553], ["Si", 0.6662, 0.6672, 0.0554], ["Si", 0.8324, 0.9988, 0.0556], ["Si", 0.6657, 0.1664, 0.0553], ["Si", 0.8335, 0.4996, 0.0546], ["Si", 0.9996, 0.8339, 0.0551], ["Si", 0.9994, 0.3329, 0.0554], ["C", 0.1667, 0.5, 0.0693], ["C", 0.3333, 0.8333, 0.0693], ["C", 0.1667, 1.0, 0.0693], ["C", 0.3333, 0.3333, 0.0693], ["C", 0.5, 0.6667, 0.0693], ["C", 0.5, 0.1667, 0.0693], ["C", 0.6667, 0.5, 0.0693], ["C", 0.8333, 0.8333, 0.0693], ["C", 0.6667, 1.0, 0.0693], ["C", 0.8333, 0.3333, 0.0693], ["C", 0.0, 0.6667, 0.0693], ["C", 0.0, 0.1667, 0.0693], ["Si", 0.1667, 0.5, 0.111], ["Si", 0.3333, 0.8333, 0.111], ["Si", 0.1667, 1.0, 0.111], ["Si", 0.3333, 0.3333, 0.111], ["Si", 0.5, 0.6667, 0.111], ["Si", 0.5, 0.1667, 0.111], ["Si", 0.6667, 0.5, 0.111], ["Si", 0.8333, 0.8333, 0.111], ["Si", 0.6667, 1.0, 0.111], ["Si", 0.8333, 0.3333, 0.111], ["Si", 0.0, 0.6667, 0.111], ["Si", 0.0, 0.1667, 0.111], ["C", 0.1667, 0.6667, 0.1249], ["C", 0.3333, 0.0, 0.1249], ["C", 0.1667, 0.1667, 0.1249], ["C", 0.3333, 0.5, 0.1249], ["C", 0.5, 0.8333, 0.1249], ["C", 0.5, 0.3333, 0.1249], ["C", 0.6667, 0.6667, 0.1249], ["C", 0.8333, 0.0, 0.1249], ["C", 0.6667, 0.1667, 0.1249], ["C", 0.8333, 0.5, 0.1249], ["C", 0.0, 0.8333, 0.1249], ["C", 0.0, 0.3333, 0.1249], ["Si", 0.1667, 0.6667, 0.1665], ["Si", 0.3333, 0.0, 0.1665], ["Si", 0.1667, 0.1667, 0.1665], ["Si", 0.3333, 0.5, 0.1665], ["Si", 0.5, 0.8333, 0.1665], ["Si", 0.5, 0.3333, 0.1665], ["Si", 0.6667, 0.6667, 0.1665], ["Si", 0.8333, 0.0, 0.1665], ["Si", 0.6667, 0.1667, 0.1665], ["Si", 0.8333, 0.5, 0.1665], ["Si", 0.0, 0.8333, 0.1665], ["Si", 0.0, 0.3333, 0.1665], ["C", 1.0, 0.5, 0.1803], ["C", 0.1667, 0.8333, 0.1803], ["C", 0.0, 0.0, 0.1803], ["C", 0.1667, 0.3333, 0.1803], ["C", 0.3333, 0.6667, 0.1803], ["C", 0.3333, 0.1667, 0.1803], ["C", 0.5, 0.5, 0.1803], ["C", 0.6667, 0.8333, 0.1803], ["C", 0.5, 1.0, 0.1803], ["C", 0.6667, 0.3333, 0.1803], ["C", 0.8333, 0.6667, 0.1803], ["C", 0.8333, 0.1667, 0.1803], ["Si", 1.0, 0.5, 0.222], ["Si", 0.1667, 0.8333, 0.222], ["Si", 0.0, 0.0, 0.222], ["Si", 0.1667, 0.3333, 0.222], ["Si", 0.3333, 0.6667, 0.222], ["Si", 0.3333, 0.1667, 0.222], ["Si", 0.5, 0.5, 0.222], ["Si", 0.6667, 0.8333, 0.222], ["Si", 0.5, 1.0, 0.222], ["Si", 0.6667, 0.3333, 0.222], ["Si", 0.8333, 0.6667, 0.222], ["Si", 0.8333, 0.1667, 0.222], ["C", 0.1667, 0.6667, 0.236], ["C", 0.3333, 0.0, 0.236], ["C", 0.1667, 0.1667, 0.236], ["C", 0.3333, 0.5, 0.236], ["C", 0.5, 0.8333, 0.236], ["C", 0.5, 0.3333, 0.236], ["C", 0.6667, 0.6667, 0.236], ["C", 0.8333, 0.0, 0.236], ["C", 0.6667, 0.1667, 0.236], ["C", 0.8333, 0.5, 0.236], ["C", 0.0, 0.8333, 0.236], ["C", 0.0, 0.3333, 0.236], ["H", 0.1667, 0.6667, 0.2595], ["H", 0.3333, 0.0, 0.2595], ["H", 0.1667, 0.1667, 0.2595], ["H", 0.3333, 0.5, 0.2595], ["H", 0.5, 0.8333, 0.2595], ["H", 0.5, 0.3333, 0.2595], ["H", 0.6667, 0.6667, 0.2595], ["H", 0.8333, 0.0, 0.2595], ["H", 0.6667, 0.1667, 0.2595], ["H", 0.8333, 0.5, 0.2595], ["H", 0.0, 0.8333, 0.2595], ["H", 0.0, 0.3333, 0.2595], ["O", 0.2169, 0.1998, 0.6905], ["Ga", 0.1469, 0.3572, 0.7848], ["O", 0.667, 0.0455, 0.6848], ["N", 0.1301, 0.5128, 0.7992], ["Ga", 0.2947, 0.6899, 0.8908], ["N", 0.6412, 0.3181, 0.7513], ["O", 0.5016, 0.5224, 0.7539], ["O", 0.8276, 0.8457, 0.8125], ["O", 0.0332, 0.0192, 0.6415], ["O", 0.6183, 0.4487, 0.8157], ["O", 0.8889, 0.6476, 0.858], ["Ga", 0.0354, 0.5922, 0.779], ["O", 0.0178, 0.4786, 0.9619], ["Ga", 0.5743, 0.9609, 0.8854], ["Ga", 0.1023, 0.9527, 0.7571], ["O", 0.9889, 0.1985, 0.8043], ["Ga", 0.6391, 0.4863, 0.7391], ["Ga", 0.8862, 0.3405, 0.6659], ["N", 0.7549, 0.3108, 0.8387], ["O", 0.2796, 0.0549, 0.903], ["O", 0.4796, 0.9897, 0.7472], ["Ga", 0.8093, 0.5128, 0.8278], ["Ga", 0.4914, 0.8258, 0.658], ["Ga", 0.3273, 0.9933, 0.6585], ["O", 0.9542, 0.772, 0.9068], ["O", 0.7167, 0.9597, 0.8586], ["Si", 0.1864, 0.1752, 0.6545], ["N", 0.7126, 0.0159, 0.7997], ["Si", 0.2976, 0.1184, 0.7059], ["O", 0.8494, 0.1625, 0.642], ["O", 0.6305, 0.8345, 0.7417], ["O", 0.0876, 0.609, 0.696], ["O", 0.7639, 0.3314, 0.6995], ["N", 0.3454, 0.1759, 0.9619], ["Ga", 0.4949, 0.3457, 0.9462], ["Ga", 0.9806, 0.8159, 0.9461], ["N", 0.3199, 0.1511, 0.6406], ["O", 0.4268, 0.8907, 0.8573], ["N", 0.3276, 0.6562, 0.6419], ["Si", 0.6208, 0.315, 0.6802], ["O", 0.9363, 0.6536, 0.8032], ["Ga", 0.5104, 0.0131, 0.7058], ["O", 0.6298, 0.8285, 0.9637], ["N", 0.6928, 0.3278, 0.6464], ["N", 0.4948, 0.6622, 0.8171], ["O", 0.9273, 0.7742, 0.6983], ["Ga", 0.6564, 0.9939, 0.7611], ["O", 0.6106, 0.4534, 0.6933], ["O", 0.6548, 0.3166, 0.9621], ["O", 0.2467, 0.5581, 0.8597], ["Ga", 0.3196, 0.007, 0.9455], ["O", 0.345, 0.6846, 0.9648], ["O", 0.1859, 0.3646, 0.9659], ["Ga", 0.6509, 0.8413, 0.8234], ["Ga", 0.1366, 0.4827, 0.7197], ["N", 0.4215, 0.1169, 0.8036], ["Ga", 0.9805, 0.6655, 0.7236], ["N", 0.3015, 0.3406, 0.8005], ["Si", 0.3494, 0.2254, 0.8882], ["O", 0.8945, 0.4726, 0.8987], ["N", 0.8295, 0.6876, 0.6426], ["O", 0.1852, 0.5041, 0.9135], ["O", 0.1008, 0.0059, 0.7973], ["Ga", 0.9989, 0.8269, 0.6615], ["N", 0.4689, 0.1602, 0.6933], ["N", 0.1837, 0.3207, 0.6411], ["O", 0.2213, 0.2622, 0.8851], ["Ga", 0.971, 0.1631, 0.722], ["O", 0.0021, 0.3168, 0.6937], ["O", 0.8255, 0.6756, 0.9641], ["Si", 0.7932, 0.3267, 0.7365], ["Ga", 0.4714, 0.6448, 0.7274], ["Ga", 0.5564, 0.2612, 0.83], ["Ga", 0.2699, 0.1665, 0.8132], ["Ga", 0.3048, 0.6265, 0.8192], ["O", 0.4773, 0.9822, 0.6382], ["N", 0.4884, 0.9841, 0.9598], ["N", 0.9495, 0.4824, 0.7435], ["O", 0.384, 0.8433, 0.6877], ["O", 0.7933, 0.1714, 0.741], ["N", 0.6602, 0.1464, 0.9023], ["Si", 0.9596, 0.6374, 0.8894], ["Ga", 0.4863, 0.5048, 0.7985], ["O", 0.5093, 0.5018, 0.9644], ["O", 0.9512, 0.2413, 0.8662], ["N", 0.8115, 0.1392, 0.9632], ["N", 0.1228, 0.787, 0.7535], ["O", 0.1128, 0.3226, 0.744], ["Si", 0.1011, 0.4112, 0.9428], ["Ga", 0.9068, 0.0113, 0.7882], ["O", 0.0115, 0.2542, 0.9254], ["O", 0.8039, 0.6589, 0.7428], ["O", 0.0124, 0.4954, 0.6405], ["O", 0.8527, 0.9868, 0.9139], ["Ga", 0.9867, 0.8332, 0.8258], ["N", 0.9481, 0.9919, 0.7466], ["Ga", 0.6649, 0.1573, 0.9433], ["O", 0.5022, 0.5185, 0.6418], ["Ga", 0.1469, 0.3795, 0.8791], ["O", 0.8878, 0.0162, 0.6898], ["O", 0.3225, 0.5182, 0.6989], ["O", 0.3436, 0.8077, 0.7981], ["Ga", 0.3041, 0.8006, 0.7584], ["O", 0.3919, 0.207, 0.854], ["O", 0.174, 0.8864, 0.8402], ["Ga", 0.6723, 0.6191, 0.6678], ["Ga", 0.1371, 0.9124, 0.8797], ["Si", 0.9115, 0.0943, 0.9414], ["O", 0.6292, 0.7098, 0.6972], ["Si", 0.7769, 0.0164, 0.6657], ["Ga", 0.8295, 0.1923, 0.822], ["O", 0.983, 0.0099, 0.9623], ["N", 0.674, 0.869, 0.6433], ["O", 0.3065, 0.6471, 0.7422], ["O", 0.2043, 0.9576, 0.6926], ["Ga", 0.3554, 0.9373, 0.8255], ["Ga", 0.1713, 0.6688, 0.6607], ["Ga", 0.4712, 0.1591, 0.7638], ["Si", 0.4843, 0.8194, 0.9482], ["N", 0.1589, 0.8221, 0.6419], ["Ga", 0.3232, 0.489, 0.6601], ["O", 0.4901, 0.3365, 0.9062], ["Ga", 0.8998, 0.0369, 0.8756], ["Ga", 0.8021, 0.294, 0.8808], ["N", 0.4647, 0.8053, 0.9114], ["Ga", 0.7995, 0.8215, 0.7237], ["O", 0.2944, 0.1166, 0.7422], ["O", 0.1397, 0.729, 0.8884], ["O", 0.0146, 0.9701, 0.8608], ["N", 0.1554, 0.8474, 0.9605]]}, "definitions": "The barrier for holes is the channel's valence edge less the insulator's, and that for electrons is the insulator's conduction edge less the channel's. By our own rule, the glass's valence edge passes over one filled level for every 20 anions, which in oxides usually puts it 0.2 to 0.7 eV under the highest, and with nitrogen can put it further. Its conduction edge passes over up to as many empty levels that are spread over fewer than ten atoms.", "run_times": ["r²SCAN and HSE06 on the channel's crystal (8 atoms): 8 s on 16 vCPUs (Intel Xeon).", "melt, quench and vibrations of the glass with PET-MAD, 6 runs (127 atoms): 2,746 to 3,170 s each on 4 vCPUs (AMD EPYC).", "r²SCAN relaxation of the glass in the DFT code, 6 runs (127 atoms): 212 to 664 s each on 16 vCPUs (Intel Xeon).", "levels of the glass in the DFT code, once with HSE06 and twice with dielectric-dependent PBE0, 6 runs (127 atoms): 625 to 911 s each on 16 vCPUs (Intel Xeon).", "melt and quench of the insulator on the channel with PET-MAD, 10 runs (298 atoms): 1,066 to 2,750 s each on 16 vCPUs (AMD EPYC, Intel Xeon).", "r²SCAN relaxation of the stack in the DFT code, 10 runs (394 atoms): 222 to 435 s each on 16 vCPUs (Intel Xeon)."]}